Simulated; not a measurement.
{"formula": "NiRh2Sn4", "space_group": "R-3m", "property": "electric field gradients and quadrupole couplings", "method": {"name": "r²SCAN", "program": "our DFT code", "known_error": "In our tests on 74 crystals, 83 quadrupole couplings of various elements lay typically 10% from the measured ones, and within 25% four times in five, though small ones can be far off."}, "notes": ["The gradients are for atoms at rest. Vzz is the tensor's principal value of largest size. A coupling is the size of eQVzz/h, for the isotope's tabulated quadrupole moment Q (Stone, IAEA, INDC(NDS)-0833, 2021). A site's number counts its element's sites in the structure's order.", "Spin–orbit coupling is left out, which can move the gradients at and beside Sn. In our tests it moved some heavy elements' by next to nothing, and Bi's in Bi₂Se₃ by over half.", "The gradient at Ni is less sure than the known error says. In our repeats of gradients over 0.3 × 10²¹ V/m² that passed our other checks, our DFT code's and VASP's sizes differed by over a quarter at 17 of 48 sites of Ni and 12 of 44 of Ir, against 4% of all others."], "caution": "Some of these results are doubtful; see the notes after them.", "structure": {"cell": {"a": 4.119, "c": 27.878}, "sites": [["Ni", "3a", 0, 0, 0], ["Rh", "6c", 0, 0, 0.0942], ["Sn", "6c", 0, 0, 0.1995], ["Sn", "6c", 0, 0, 0.3767]], "relaxed_in": "r²SCAN", "starting_structure": "a calculated one from the Alexandria database"}, "values": {"sites": {"Ni": {"Vzz_1e21_V_per_m2": -5.26, "asymmetry": 0.0, "Vzz_axis": "along c (towards a neighbouring Rh)", "isotope": "61Ni", "quadrupole_coupling_size_MHz": 20.6, "highest_NQR_line_MHz": 10.3}, "Rh": {"Vzz_1e21_V_per_m2": -7.04, "asymmetry": 0.0}, "Sn1": {"Vzz_1e21_V_per_m2": 3.5, "asymmetry": 0.0}, "Sn2": {"Vzz_1e21_V_per_m2": 11.1, "asymmetry": 0.0}}}, "ground_state": {"method": "r²SCAN", "program": "our DFT code", "energy_above_hull_meV_per_atom": 59, "magnetic_order": "none"}, "notes_on_the_results": {"notes": ["By Löwdin's projections, Ni's d orbitals hold 8.90 electrons, and dxy + dx²−y² − (dxz + dyz)/2 − dz² is +0.04, with z along the axis of Vzz. These counts move charge from anions to cations, so they compare only between sites with like neighbours, and to about 0.03 electron. A positive imbalance makes Vzz more positive, but uneven p orbitals, which aren't counted, often outweigh it.", "At Rh, Sn1 and Sn2, a coarser mesh of k-points may change the gradient by up to a quarter, or by 0.04 × 10²¹ V/m² where it is small."]}, "run_times": {"this_property": ["Our DFT code, r²SCAN single point with electric field gradients, 2 runs (7 atoms): 8 s (1,728 k-points) and 13 s (3,267 k-points) on 16 vCPUs (AMD EPYC).", "Our DFT code, r²SCAN single point (7 atoms, 722 k-points): 25 s on 4 vCPUs (AMD EPYC).", "Together these used 7.3 vCPU-minutes."]}}